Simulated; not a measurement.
{"formula": "La4CrOS6", "space_group": "Cm", "property": "orbital make-up of the electronic states", "method": {"name": "r²SCAN, with Löwdin's projections of the states", "program": "our DFT code", "known_error": "In our tests on 61 crystals, our DFT code and VASP agreed within 0.05 eV on a centre and 1 point on a share nine times in ten, but another choice of orbitals often changes a share by 10 to 60% of itself, and typically moves a centre by 0.1 eV, or by 0.3 for an early metal's d and 0.7 for a metal's p."}, "notes": ["Our DFT code projects the states on free atoms' orbitals, made orthogonal by Löwdin's method, and our own script averages over energy, so counts and shares are approximate.", "A shell's centre is the mean energy of the middle 80% of its filled states, over all its element's atoms, and its marks are the means around their 10% and 90% points. Its count includes its share of the bonds, so a formally empty shell has one too.", "What a shell has below the lowest energy that is counted, as in the 2s bands of N, O and F, is left out, so its count can be short.", "Energies are from the valence-band top, and states are counted down to −12 eV. A shell may have gaps between its marks, so its centre is a mean and needn't be a level. Weight in a distant band can pull a mark far out, and the centre too.", "The shares of the highest filled and the lowest empty state are means over any states that are degenerate with them. Those within 0.3 eV can differ, since a flatter band nearby can outweigh that state.", "The rest of the states lies in shells that aren't named, such as most elements' outer s, or in no orbital, as between the atoms. Most metals' empty p shells aren't projected on, so their neighbours' counts and shares take in part of that weight.", "The d shell of La is wide enough to take in part of the neighbours' states, so its weight in the filled states can be too high.", "The f shell of La is empty in the free atom, so its count is mixed in from other states, and its weight in the filled states depends much on the projection.", "r²SCAN puts the empty f levels of La too low, so their share of the lowest empty states can be too high.", "The remaining notes are on the crystal's structure and ground state.", "r²SCAN can choose the wrong magnetic order, or give one to a crystal that really has none.", "r²SCAN puts the magnetic metals Cr, Fe and Co too low in energy beside many of their compounds, so this crystal's energy above the hull may be too high."], "caution": "The crystal's structure or ground state is in some doubt; see the notes after the results.", "structure": {"cell": {"a": 16.505, "b": 9.488, "c": 6.832, "beta": 92.08}, "sites": [["La", "2a", 0, 0, 0], ["La", "2a", 0.1329, 0, 0.4745], ["La", "2a", 0.472, 0, 0.9757], ["La", "2a", 0.6052, 0, 0.5129], ["La", "4b", 0.2062, 0.2025, 0.0105], ["La", "4b", 0.4031, 0.2068, 0.5052], ["Cr", "2a", 0.7992, 0, 0.6716], ["Cr", "2a", 0.8016, 0, 0.1741], ["O", "2a", 0.1379, 0, 0.1301], ["O", "2a", 0.4704, 0, 0.6307], ["S", "2a", 0.2708, 0, 0.7295], ["S", "2a", 0.3356, 0, 0.2245], ["S", "2a", 0.6804, 0, 0.9321], ["S", "2a", 0.9247, 0, 0.3815], ["S", "4b", 0.0382, 0.2934, 0.2317], ["S", "4b", 0.0675, 0.2056, 0.729], ["S", "4b", 0.2436, 0.3217, 0.4196], ["S", "4b", 0.3615, 0.3225, 0.8951]], "relaxed_in": "r²SCAN", "starting_structure": "a guess, made by putting other elements into a known structure and scaling its cell"}, "values": {"filled_shells": {"La 5d": {"electrons_per_atom": 1.4, "centre_eV": -3.77, "lower_mark_eV": -5.2, "upper_mark_eV": -2.3}, "La 4f": {"electrons_per_atom": 0.2, "centre_eV": -2.94, "lower_mark_eV": -4.7, "upper_mark_eV": -1.7}, "Cr 3d": {"electrons_per_atom": 4.6, "centre_eV": -2.21, "lower_mark_eV": -4.3, "upper_mark_eV": -0.6}, "O 2p": {"electrons_per_atom": 4.7, "centre_eV": -4.63, "lower_mark_eV": -5.2, "upper_mark_eV": -3.1}, "S 3p": {"electrons_per_atom": 4.7, "centre_eV": -3.25, "lower_mark_eV": -4.8, "upper_mark_eV": -1.9}}, "shares_within_0.3_eV_of_the_valence_band_top_percent": {"Cr 3d": 57, "S 3p": 30, "La 5d": 6, "La 4f": 2, "the rest": 5}, "shares_within_0.3_eV_of_the_conduction_band_bottom_percent": {"Cr 3d": 56, "S 3p": 22, "La 5d": 11, "La 4f": 5, "the rest": 7}, "shares_of_the_highest_filled_state_percent": {"Cr 3d": 52, "S 3p": 36, "La 5d": 4, "La 4f": 3, "the rest": 4}, "shares_of_the_lowest_empty_state_percent": {"Cr 3d": 59, "S 3p": 17, "La 5d": 13, "La 4f": 4, "the rest": 7}}, "ground_state": {"method": "r²SCAN", "program": "our DFT code", "energy_above_hull_meV_per_atom": 31, "magnetic_order": "ferrimagnetic"}, "notes_on_the_results": {"notes": ["The remaining notes are on the crystal's structure and ground state.", "The crystal's relaxation began in space group P6_3mc with 24 atoms in the primitive cell, and didn't keep that symmetry.", "Its opposed Cr moments are equal, as in an antiferromagnet, and it counts as ferrimagnetic only because no symmetry relates their sites.", "Against the structure on which the magnetic orders were first compared, the lowest one's relaxation strains the crystal by up to 2.1% and shifts atoms by up to 0.18 Å.", "Without a U, the gap in r²SCAN of a compound with moments on an open d shell can be several times too narrow."]}, "run_times": {"this_property": ["Our DFT code, r²SCAN single point with density of states (48 atoms, 4×4×4 k-mesh, 7×7×7 k-mesh for the density of states, spin-polarised): 33 min on 16 vCPUs (AMD EPYC)."]}}